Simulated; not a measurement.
{"formula": "HfPd12Sn3", "space_group": "P4/mmm", "property": "Bader charges", "method": {"name": "r²SCAN, with Bader's analysis of the density", "program": "our DFT code", "known_error": "In our tests on over 100 crystals, our DFT code's and VASP's mean charges of an element differed by 0.01 e in the median, and by about 0.3 e at most, in perchlorates, where our DFT code's match a calculation with all the electrons."}, "notes": ["Sites are numbered by element in the order of the structure's list, and are given only where an element's atoms differ by 0.05 e or more.", "A Bader charge is not an oxidation state: in a salt it's usually smaller, and in an alloy it also counts how the atoms share the space.", "Our own script averages the atoms' charges, and gives any maximum of the density on a bond between two like atoms of a non-metal or metalloid to those atoms.", "Electrons between the atoms, as in an electride, count as an atom's unless the density has a maximum there.", "The values leave out spin–orbit coupling."], "values": {"mean_charges_e": {"Hf": 1.86, "Pd": -0.37, "Sn": 0.86}, "charges_of_unlike_sites_e": {"Pd1": -0.55, "Pd2": -0.3, "Pd3": -0.31, "Pd4": -0.45, "Pd5": -0.3}, "mean_basin_volumes_Å3": {"Hf": 12.3, "Pd": 16.4, "Sn": 15.6}}, "structure": {"cell": {"a": 3.998, "c": 15.983}, "sites": [["Hf", "1a", 0, 0, 0], ["Pd", "1c", 0.5, 0.5, 0], ["Pd", "1d", 0.5, 0.5, 0.5], ["Pd", "2h", 0.5, 0.5, 0.249], ["Pd", "4i", 0, 0.5, 0.1224], ["Pd", "4i", 0, 0.5, 0.3746], ["Sn", "1b", 0, 0, 0.5], ["Sn", "2g", 0, 0, 0.2505]], "relaxed_in": "r²SCAN", "starting_structure": "a calculated one from the Alexandria database"}, "ground_state": {"method": "r²SCAN", "program": "our DFT code", "energy_above_hull_meV_per_atom": 0, "magnetic_order": "none"}, "run_times": {"this_property": ["Our DFT code, r²SCAN single point with Bader charges (16 atoms, 864 k-points): 44 s on 16 vCPUs (Intel Xeon)."]}}